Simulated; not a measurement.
{"material": "amorphous Ga₅₀Sn₅₀ oxide", "family": "amorphous oxide semiconductors", "design": {"base": "Ga", "second": "Sn", "second_percent": 50, "third": null, "third_percent": 0, "fourth": null, "fourth_percent": 0}, "nominal_atomic_percent": {"Ga": 18.18, "O": 63.64, "Sn": 18.18}, "method": "One cell of this glass, which learned potentials quenched from the melt and DFT then relaxed. One cell's values scatter about the glass's. Springs kept the hot anions from pairing. So fast a quench leaves more disorder than a real glass has, and the composition may really crystallise or unmix. VASP then calculated the cells in r²SCAN+rVV10 at one k-point, without spin. A cell counts as relaxed if no force is over 0.15 eV/Å. A learned potential proposes how the ions follow a strain or a field, and directions in which it slides are pinned. That can leave one cell's modulus a fifth too high. The moduli are Voigt's averages, an upper bound. Neighbours are counted within 1.32 times the cation's usual distance to its three nearest anions, and their means are over the cations. The mean bond length averages each kind of bond's median. The formation energy is from the elements' crystals and molecules, whose runs had their own cutoff and k-meshes, with no correction. The electrons' responses are plain r²SCAN's. ε∞ is from our DFT code, by perturbation theory on a 3×3×3 mesh, with the cells as VASP had relaxed them. The ions' part of κ is VASP's, with Born charges from a finite field at one k-point. The spectrum is VASP's, of independent electrons on a 3×3×3 mesh, with the empty bands raised by HSE06's shift. Tauc's line is fitted where α is 30,000 to 200,000 per cm, and no gap is given where it ends well below the cells' lowest transitions. The index is at 633 nm, from our DFT code's ε∞, with that spectrum's dispersion.", "check_against_measurements": {"summary": "Against measurements on dense films and bulk glasses of oxides and oxynitrides, this method's mean error, and its root-mean-square error in a change, were: density 1% low and 5% (45 cases); Young's modulus 18% low and 21% (29 cases); index 1% high and 3% (34 cases); dielectric constant κ 3% low and 37% (76 cases); Tauc gap 13% low and 23% (31 cases, and 1 with no value). Over amorphous materials of all sorts, they were 1% high and 2% for 50 bond lengths, and 1% high and 13% for 53 coordination numbers. No formation energy or thermal conductivity was compared. Those cases had ε∞ from VASP's finite field at one k-point, so the index and κ with our DFT code's ε∞ haven't been compared with measurements.", "properties": {"density": {"bar": "met", "least_change_taken_as_resolved": "12%"}, "Young's modulus": {"bar": "missed, with an error in a change of 21% (23% among films), against a bar of 11% and 64% for predicting no change", "least_change_taken_as_resolved": "26%"}, "refractive index": {"bar": "missed, with an error in a change of 4.1% among films, against a bar of 3.5% and 19% for predicting no change", "least_change_taken_as_resolved": "7%"}, "dielectric constant κ": {"bar": "missed, with an error in a change of 37% (45% among films), against a bar of 15% and 90% for predicting no change", "least_change_taken_as_resolved": "57%"}, "mean bond length": {"bar": "missed, with an error in a change of 2.7% among films, against a bar of 2% and 22% for predicting no change", "least_change_taken_as_resolved": "4%"}, "mean coordination number": {"bar": "missed, with an error in a change of 13% (15% among films), against a bar of 10% and 69% for predicting no change", "least_change_taken_as_resolved": "17%"}}}, "atoms_in_the_cell": {"Ga": 18, "O": 63, "Sn": 18}, "density_g_per_cm3": 6.175, "youngs_modulus_gpa": 139.627, "mean_coordination": 5.583, "mean_bond_length_angstrom": 2.01, "formation_energy_ev_per_atom": -1.861, "static_dielectric_constant": 13.969, "refractive_index": 2.065, "bulk_modulus_gpa": 119.779, "shear_modulus_gpa": 53.468, "electronic_dielectric_constant": 4.096, "hse06_gap_between_levels_at_gamma_ev": 2.658, "failures": [], "structure_from_the_learned_potential": {"cubic_cell_side_angstrom": 10.586, "positions_angstrom": {"Ga": [[4.497, 7.171, 0.246], [0.58, 9.671, 8.265], [7.28, 5.572, 1.422], [5.211, 10.018, 5.321], [7.903, 5.226, 4.346], [6.496, 4.075, 7.076], [9.075, 5.816, 9.142], [2.119, 4.703, 10.167], [7.821, 2.883, 9.623], [0.201, 1.629, 3.321], [7.688, 8.287, 0.817], [0.386, 3.897, 5.745], [8.203, 2.199, 1.954], [3.655, 4.638, 3.627], [3.515, 4.238, 6.933], [7.754, 9.731, 8.611], [0.992, 1.947, 8.024], [10.419, 3.092, 0.378]], "O": [[2.743, 7.494, 6.591], [8.106, 6.656, 0.057], [8.703, 5.633, 2.645], [0.531, 6.222, 9.656], [0.946, 4.375, 1.075], [0.723, 0.563, 9.467], [0.268, 8.266, 7.128], [8.032, 9.813, 10.453], [9.143, 4.127, 9.92], [1.756, 8.413, 3.704], [5.885, 8.001, 1.39], [3.427, 0.635, 9.218], [6.409, 5.872, 3.182], [8.897, 1.768, 0.124], [4.002, 6.437, 4.013], [10.566, 6.881, 4.654], [4.028, 3.654, 5.117], [1.898, 5.199, 3.493], [2.157, 8.492, 8.897], [9.357, 9.161, 4.826], [2.872, 6.243, 0.323], [4.983, 2.995, 7.428], [6.609, 9.106, 4.325], [9.295, 1.301, 4.661], [0.289, 6.908, 1.85], [8.5, 8.69, 2.411], [1.162, 0.393, 6.924], [4.997, 7.637, 9.035], [7.606, 6.564, 5.633], [1.688, 5.212, 6.127], [7.016, 3.713, 5.23], [2.73, 5.156, 8.426], [6.806, 0.834, 5.581], [7.938, 8.066, 7.805], [3.945, 10.574, 6.731], [10.413, 8.822, 9.934], [7.521, 2.566, 7.807], [1.2, 2.68, 4.578], [7.303, 5.332, 8.268], [3.504, 0.787, 1.594], [3.172, 8.549, 1.007], [9.269, 0.543, 2.339], [10.183, 2.807, 7.065], [9.773, 3.091, 2.403], [5.287, 8.387, 6.45], [6.869, 1.445, 2.998], [0.747, 9.473, 1.662], [9.101, 0.079, 7.794], [9.679, 4.488, 4.62], [1.585, 0.369, 3.842], [4.763, 3.464, 2.719], [5.542, 5.512, 0.524], [9.89, 5.923, 7.417], [7.214, 3.653, 1.237], [2.423, 2.643, 7.006], [6.039, 2.324, 9.976], [4.28, 1.028, 4.542], [1.194, 2.99, 9.575], [0.75, 1.534, 1.258], [3.408, 3.301, 0.081], [6.033, 10.25, 8.387], [4.225, 9.143, 3.828], [5.134, 5.406, 6.794]], "Sn": [[1.322, 6.549, 7.799], [2.124, 6.824, 4.79], [2.422, 1.484, 0.112], [6.273, 6.919, 7.437], [10.366, 8.339, 3.187], [5.213, 3.56, 0.777], [8.656, 1.539, 6.507], [0.019, 5.04, 2.747], [5.054, 1.326, 8.409], [2.771, 9.819, 2.578], [1.376, 7.734, 0.311], [5.528, 7.655, 3.4], [9.273, 7.541, 6.188], [3.828, 8.835, 7.819], [5.646, 2.448, 4.378], [10.003, 10.528, 0.446], [8.032, 10.416, 3.863], [2.435, 1.235, 5.512]]}}, "structure_relaxed_by_dft": {"cubic_cell_side_angstrom": 10.576, "positions_angstrom": {"Ga": [[4.49, 7.174, 0.253], [0.587, 9.659, 8.254], [7.273, 5.574, 1.409], [5.217, 10.017, 5.326], [7.889, 5.215, 4.333], [6.491, 4.062, 7.062], [9.08, 5.822, 9.13], [2.111, 4.707, 10.162], [7.804, 2.894, 9.616], [0.21, 1.637, 3.298], [7.678, 8.289, 0.825], [0.383, 3.898, 5.748], [8.185, 2.187, 1.947], [3.651, 4.622, 3.614], [3.514, 4.238, 6.922], [7.748, 9.711, 8.607], [0.987, 1.942, 8.025], [10.398, 3.099, 0.381]], "O": [[2.743, 7.502, 6.583], [8.099, 6.662, 0.044], [8.696, 5.649, 2.634], [0.522, 6.222, 9.639], [0.943, 4.381, 1.084], [0.722, 0.566, 9.47], [0.268, 8.245, 7.121], [8.022, 9.819, 10.452], [9.137, 4.132, 9.908], [1.767, 8.407, 3.698], [5.882, 7.988, 1.405], [3.408, 0.665, 9.214], [6.394, 5.855, 3.179], [8.887, 1.763, 0.113], [4.008, 6.423, 4.018], [10.563, 6.871, 4.643], [4.022, 3.635, 5.108], [1.896, 5.198, 3.486], [2.162, 8.5, 8.894], [9.362, 9.159, 4.833], [2.863, 6.245, 0.341], [4.975, 2.978, 7.409], [6.618, 9.096, 4.325], [9.274, 1.301, 4.656], [0.292, 6.912, 1.846], [8.498, 8.678, 2.426], [1.156, 0.383, 6.91], [4.994, 7.618, 9.025], [7.59, 6.559, 5.623], [1.702, 5.209, 6.117], [7.015, 3.694, 5.219], [2.734, 5.159, 8.422], [6.772, 0.831, 5.594], [7.941, 8.041, 7.805], [3.942, 10.566, 6.744], [10.395, 8.813, 9.919], [7.51, 2.547, 7.802], [1.2, 2.683, 4.568], [7.294, 5.313, 8.267], [3.51, 0.802, 1.605], [3.178, 8.562, 0.999], [9.266, 0.541, 2.334], [10.165, 2.797, 7.06], [9.747, 3.1, 2.4], [5.292, 8.369, 6.438], [6.854, 1.425, 3.001], [0.747, 9.478, 1.653], [9.098, 0.066, 7.782], [9.663, 4.489, 4.617], [1.58, 0.361, 3.838], [4.771, 3.447, 2.712], [5.53, 5.507, 0.509], [9.887, 5.893, 7.388], [7.208, 3.648, 1.225], [2.406, 2.648, 6.994], [6.017, 2.318, 9.961], [4.258, 1.017, 4.534], [1.19, 3.001, 9.569], [0.756, 1.548, 1.27], [3.398, 3.311, 0.1], [6.015, 10.218, 8.405], [4.226, 9.127, 3.83], [5.124, 5.4, 6.773]], "Sn": [[1.322, 6.537, 7.783], [2.138, 6.818, 4.781], [2.422, 1.502, 0.125], [6.27, 6.9, 7.43], [10.373, 8.342, 3.184], [5.208, 3.56, 0.772], [8.647, 1.529, 6.503], [0.016, 5.044, 2.748], [5.048, 1.313, 8.396], [2.784, 9.816, 2.579], [1.375, 7.736, 0.307], [5.532, 7.641, 3.419], [9.267, 7.523, 6.174], [3.833, 8.816, 7.809], [5.633, 2.433, 4.377], [9.992, 10.523, 0.439], [8.036, 10.396, 3.852], [2.422, 1.236, 5.504]]}}, "run_times": ["r²SCAN response to a field in our DFT code, 4 runs (99 atoms): 26 to 29 s each on one H100."]}